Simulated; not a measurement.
{"formula": "Li2Zr2Ir2SnGe", "space_group": "P-4m2", "property": "refractive index and optical absorption", "method": {"name": "r²SCAN by independent particles, moved to HSE06's gap, without excitons, local fields, phonons or spin–orbit coupling", "program": "dft", "known_error": "In our tests on 54 crystals with direct gaps over 1.2 eV, it missed the refractive index measured below the gap by 3% on average, while Abbe numbers were about a quarter too high, and absorption near the edge was often only half the measured."}, "notes": ["If p, d or f levels of Ir form a band edge, spin–orbit coupling mixes them, which can brighten a weak or forbidden transition, though not one that parity forbids, and can shrink the spread between polarisations.", "The onsets share the error of HSE06's gap. In our tests on nine compounds of Pd, Pt or Ir without moments, none an oxide, fluoride or chloride, HSE06 missed the measured gap by 0.3 eV on average, either way.", "Coordinates of k are in the reciprocal axes of the conventional cell.", "The remaining notes are on the crystal's structure and ground state.", "In an intermetallic compound, boride, carbide or silicide of a transition metal, the gap in r²SCAN can be too wide as well as too narrow."], "caution": "Some of these results are doubtful; see the notes after them.", "values": {"refractive_index_at_long_wavelengths": 3.85, "electronic_permittivity": 14.8, "refractive_index_at_589_nm": 4.54, "refractive_index_at_589_nm_by_polarisation": {"across c": 4.52, "along c": 4.57}, "birefringence_at_long_wavelengths": 0.013, "birefringence_at_589_nm": 0.043, "abbe_number": null, "onset_of_direct_absorption_at_1_per_μm_eV": 2.54, "onset_above_band_gap_eV": 0.49, "onset_of_direct_absorption_at_10_per_μm_eV": 2.67, "direct_absorption_at_589_nm_per_μm": 0, "efficiency_of_an_ideal_solar_cell_0.5_μm_thick_by_direct_absorption_percent": 9.1}, "structure": {"cell": {"a": 4.491, "c": 6.372}, "sites": [["Li", "2g", 0, 0.5, 0.2659], ["Zr", "1a", 0, 0, 0], ["Zr", "1c", 0.5, 0.5, 0.5], ["Ir", "2g", 0, 0.5, 0.7419], ["Sn", "1b", 0.5, 0.5, 0], ["Ge", "1d", 0, 0, 0.5]], "relaxed_in": "r²SCAN", "starting_structure": "a calculated one from the Open Quantum Materials Database"}, "ground_state": {"method": "r²SCAN", "program": "dft", "energy_above_hull_meV_per_atom": 0, "magnetic_order": "none"}, "notes_on_the_results": {"notes": ["Every transition is moved up by 0.37 eV, which makes the least direct gap 2.52 eV, as in HSE06. The band gap in HSE06 is 2.06 eV, and without phonons nothing is absorbed between the two.", "The transition across r²SCAN's least direct gap, at a point near k = (0.3, 0, 0), is weak: its Kane energy 2|p|²/m is 0.02 eV, as a mean over polarisations (0.03 across c and 0.00 along c). The first transition at that point whose mean Kane energy is 1 eV or more lies 0.58 eV higher.", "Some polarisation reaches 1 per μm at 2.52 eV, and at 2.62 eV all of them do, a spread of 0.10 eV. By axis, it is first reached at 2.62 eV across c and 2.52 eV along c.", "Up to 10 eV, the mean ε₂, smoothed by 0.1 eV, has peaks of 38 at 3.4 eV, 22 at 4.9 eV and 4.6 at 9.4 eV.", "The mean index rises by 1.0263 from 656 to 486 nm, for an Abbe number of 3.5, which doesn't count, since the crystal absorbs at or near those wavelengths.", "Sunlight (AM1.5G) offers 13.4 mA/cm² above the band gap of 2.06 eV, of which a film 500 nm thick on a mirror, with no reflection at its front, absorbs 5.7 by direct transitions. With only the radiative loss of a perfect absorber with that gap, a film's efficiency would be 9.1%. With so indirect a gap a real film also absorbs with a phonon's help, as silicon does, and could be far more efficient.", "Spin–orbit coupling, which is left out, narrows the least direct gap by 0.10 eV, and may move the onsets by as much."]}, "run_times": {"this_property": ["HSE06 single point with band energies (8 atoms, 64 k-points, bands at 4 k-points): 21 s on 16 vCPUs (Intel Xeon).", "r²SCAN single point with independent-particle optics (8 atoms, 150 k-points, 75-point k-mesh for the optics, 93 bands, k·p interpolation between the k-points): 64 s on 4 vCPUs (Intel Xeon).", "r²SCAN single point with independent-particle optics (8 atoms, 150 k-points, 1 k-point for the optics, 33 empty bands): 22 s on 4 vCPUs (Intel Xeon).", "Together these used 11 vCPU-minutes."]}}